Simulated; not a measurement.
{"formula": "Rb2CaCrCl6", "space_group": "I4/mmm", "property": "magnetic ground state among collinear orders", "method": {"name": "r²SCAN+U+rVV10 (U = 1 eV on Cr)", "program": "dft", "known_error": "On oxides and halides with a U in our tests, it told rightly whether a magnet has a net moment or is an antiferromagnet in 158 of 184, missed measured ordered moments by 0.3 μB on average, and gave an order to 10 of 11 that really have none. Its competing phases and elements may have used any of our builds. Put on one zero, their energies agreed within 0.13 meV per atom in nine of ten, but about one magnetic run in fifty ended in another state."}, "notes": ["The moments are spins alone, and a site's is that within a sphere whose radius is about 0.4 of its atom's shortest bond.", "In our tests on five chlorides and bromides, the gap in r²SCAN with a U was up to 1.5 eV too narrow.", "With a U, an order of the d orbitals can distort a crystal far more than it really does."], "caution": "Some of these results are doubtful; see the notes after them.", "structure": {"cell": {"a": 7.171, "c": 10.703}, "sites": [["Rb", "4d", 0, 0.5, 0.25], ["Ca", "2a", 0, 0, 0], ["Cr", "2b", 0, 0, 0.5], ["Cl", "4e", 0, 0, 0.2476], ["Cl", "8h", 0.2635, 0.2635, 0]], "relaxed_in": "r²SCAN+U+rVV10 (U = 1 eV on Cr)", "starting_structure": "a calculated one from the Alexandria database"}, "values": {"magnetic_order": "antiferromagnetic", "kind_of_order_is_decided_in_this_method": true, "net_moment_μB_per_formula_unit": 0.0, "site_moments_μB": {"Cr": [3.44, -3.44]}, "list_of_orders": [{"order": "the ground state's order (spins opposed in all of the Cr–Cr pairs at 7.17 Å and half at 7.37 Å)", "energy_meV_per_magnetic_atom": -0.9}, {"order": "spins opposed in half of the Cr–Cr pairs at 7.17 Å and half at 7.37 Å", "energy_meV_per_magnetic_atom": -0.6}, {"order": "spins opposed in none of the Cr–Cr pairs at 7.17 Å and all at 7.37 Å", "energy_meV_per_magnetic_atom": -0.4}, {"order": "parallel spins", "energy_meV_per_magnetic_atom": 0}]}, "ground_state": {"method": "r²SCAN+U+rVV10", "program": "dft", "energy_above_hull_meV_per_atom": 21}, "notes_on_the_results": {"notes": ["By their coarse meshes of k-points, the list's energies can be several meV off.", "The crystal's relaxation began in space group Fm-3m with 10 atoms in the primitive cell, and didn't keep that symmetry.", "Spins are opposed in all of the Cr–Cr pairs at 7.17 Å and in half at 7.37 Å. The spins form alternating (110) layers, 5.1 Å apart. In the usual cubic axes of the undistorted crystal, they are (100) layers. With its spins parallel, the net moment is 4.00 μB per formula unit, which counts the spin outside the spheres too. The spins lie 7.2 Å or more apart and hardly couple, so they would be paramagnetic at all but the lowest temperatures.", "This is the lowest state found from four collinear starts. The list's distances and energies, per Cr, are from rougher runs with fewer k-points, on the structure relaxed from parallel spins. With the full k-points, and relaxed only where that promised a gain, this state lies 0.9 meV per Cr below parallel spins. Relaxing this order promised next to no gain, so its structure is the one to which the parallel start relaxed.", "The electrons with a U may settle in several states, and this is the lowest that a search found in this cell. The orbitals with a U have less symmetry than the starting structure, and the atoms were free to follow. A run that starts from free atoms' orbitals, with high parallel spins, ends instead in a metal. That lies 20 meV per atom above the lowest state that a search of the orbitals finds, with both on a starting guess that a learned potential had relaxed and DFT hadn't."]}}